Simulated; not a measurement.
{"formula": "Ga3AlN4", "space_group": "P-43m", "property": "point defect", "of": {"defect": "N on Ga's site"}, "method": {"name": "HSE06 supercell at one k-point, with the atoms held where r²SCAN left them after a search in PBEsol, and corrected for its size", "program": "VASP 6.6.1, with our DFT code for the band gap and the permittivities, and pydefect 0.10.1 for the correction", "known_error": "This sort of defect wasn't checked systematically, but donors' levels deeper than 0.1 eV were 0.3 eV from measured ones on average, and anion vacancies' 0.5 eV."}, "notes": ["Only the nearest neighbours are listed, so longer bonds may be left out.", "The remaining notes are on the crystal's structure and ground state.", "The gap in r²SCAN is typically 20 to 30% too narrow, by our tests."], "caution": "Some of these results are doubtful; see the notes after them.", "structure": {"cell": {"a": 4.466}, "sites": [["Ga", "3c", 0, 0.5, 0.5], ["Al", "1a", 0, 0, 0], ["N", "4e", 0.2447, 0.2447, 0.2447]], "relaxed_in": "r²SCAN", "starting_structure": "a calculated one from the Open Quantum Materials Database"}, "values": {"host_band_gap_eV": 3.63, "stable_charges": [2, 1, 0, -1], "transition_levels": [{"charges": "+2/+1", "above_valence_band_eV": 1.0, "below_conduction_band_eV": 2.63}, {"charges": "+1/0", "above_valence_band_eV": 2.11, "below_conduction_band_eV": 1.52}, {"charges": "0/-1", "above_valence_band_eV": 2.4, "below_conduction_band_eV": 1.23}]}, "ground_state": {"method": "r²SCAN", "program": "our DFT code", "energy_above_hull_meV_per_atom": 12, "magnetic_order": "none"}, "notes_on_the_results": {"notes": ["Charges from +2 to −2 were calculated, in a supercell of 72 atoms whose images lie 10.0 Å apart. There, at one mean-value k-point, away from Γ, VASP relaxed 16 defect structures with PBEsol, and then, with r²SCAN, the best at each charge that the defect held. A relaxation stops, often at its first step in the second functional, once it is predicted to gain under 4 meV more in the first or 8 meV in the second, and that gain is counted. One that runs out of steps may have up to 50 meV left. The size correction (after Kumagai and Oba) uses a static permittivity of 9.4.", "VASP then ran HSE06 on five of the defect's structures and on the perfect cell, with the atoms held. Those are the states that were stable in r²SCAN or might become so, and the hybrid hasn't tested any other charge. The valence-band top is the perfect cell's highest level, moved by r²SCAN's step from its k-point to the true top, and the gap of 3.6 eV is HSE06's by our DFT code.", "As the Fermi level rises through the gap, the defect's charge goes from +2 to +1, then 0, then −1. (+2/+1) lies 1.00 eV above the valence-band top and 2.63 eV below the conduction-band bottom. (+1/0) lies 2.11 eV above the valence-band top and 1.52 eV below the conduction-band bottom. (0/−1) lies 2.40 eV above the valence-band top and 1.23 eV below the conduction-band bottom.", "Counting from the valence-band top, the study from r²SCAN's energies, in the same gap, has (+2/+1) at 0.88 eV; (+1/0) at 2.16 eV; (0/−1) at 2.28 eV.", "At a charge of +2, it has 4 N at 1.53 to 1.57 Å, where Ga had 4 N at 1.95 Å. At a charge of +1, with one unpaired electron and 81% of the atoms' spin on two N, it has 3 N at 1.49 Å, where Ga had 4 N at 1.95 Å (of which 1 N is now 2.40 Å away), and lies 0.3 Å off the site. At a charge of 0, it has 3 N at 1.53 to 1.56 Å, where Ga had 4 N at 1.95 Å (of which 1 N is now 2.99 Å away), and lies 0.9 Å off the site. At a charge of −1, with one unpaired electron and 64% of the atoms' spin on one N, it has 2 N at 1.48 Å, where Ga had 4 N at 1.95 Å (of which 2 N are now 2.43 to 3.05 Å away), and lies 1.0 Å off the site.", "HSE06 often makes so wide a gap too narrow, by a few tenths of an eV or, in the widest, by over 2 eV, so levels may lie further from one edge or both than is given, and one just inside the true gap may be missed.", "The remaining notes are on the crystal's structure and ground state.", "Another structure of this formula, one from the Materials Project in space group Pm, lies 8 meV per atom below the crystal."]}, "run_times": {"this_property": ["Our DFT code, r²SCAN single point (8 atoms, 5×5×5 k-mesh): 5 s on 4 vCPUs (AMD EPYC).", "Our DFT code, HSE06 single point (8 atoms, 5×5×5 k-mesh): 6 s on 16 vCPUs (AMD EPYC).", "Our DFT code, r²SCAN single point with band energies (8 atoms, 256 k-points, bands at 4 k-points): 6 s on 4 vCPUs (AMD EPYC).", "Our DFT code, r²SCAN DFPT Γ-point phonons, permittivity and Born charges with their ground state (8 atoms, 256 k-points, further k-points of its own for the field's response): 11 s on 16 vCPUs (AMD EPYC).", "pydefect, finite-size charge corrections, 20 runs: 2 to 3 s each on 4 vCPUs (AMD EPYC), summing to 42 s.", "Its runs, timed or not, include those on the perfect crystal, and the semilocal search for the defect's structures."]}}